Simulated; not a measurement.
{"formula": "Y4Co7Si6", "space_group": "Im-3m", "property": "magnetocrystalline anisotropy and orbital moments", "method": {"name": "r²SCAN with spin–orbit coupling, by second variation with a local stand-in for r²SCAN's exchange–correlation kernel in the spins' response", "program": "dft", "known_error": "We haven't tested its orbital moments against measurements."}, "notes": ["Orbital moments are means over a site's atoms, within atomic spheres, in second variation, and positive where parallel to the atom's spin.", "The finest k-mesh has 216 points, with 144 empty bands and a smearing of 0.1 eV.", "An element's sites are numbered as they come in the structure.", "The remaining notes are on the crystal's structure and ground state.", "r²SCAN puts the magnetic metals Cr, Fe and Co too low in energy beside many of their compounds, so one that has been made can seem unstable, most of all where that element is among its competing phases.", "r²SCAN can give a metal moments that are too large, or that the real one lacks, and can choose the wrong order."], "structure": {"cell": {"a": 8.004}, "sites": [["Y", "8c", 0.25, 0.25, 0.25], ["Co", "2a", 0, 0, 0], ["Co", "12d", 0.25, 0, 0.5], ["Si", "12e", 0.3443, 0, 0]], "relaxed_in": "r²SCAN", "starting_structure": "a guess, made by putting other elements into a known structure and scaling its cell"}, "values": {"anisotropy_constant_MJ_per_m3": null, "orbital_moments_μB": {"spins along a": {"Co1": 0.075, "Co2": 0.01}}}, "ground_state": {"method": "r²SCAN", "program": "dft", "energy_above_hull_meV_per_atom": 136, "magnetic_order": "ferromagnetic"}, "notes_on_the_results": {"notes": ["Spin–orbit coupling is added to the collinear state by second variation. In r²SCAN the spin moments within atomic spheres are Co1 1.59, Co2 −0.20 μB.", "The crystal and its order are cubic, so to second order in the coupling no direction is favoured. The fourth-order constant that is left isn't calculated. In a metal it is usually some hundredths of a MJ/m³, but can be much more where an atom has a large orbital moment."]}, "run_times": {"this_property": ["r²SCAN single point with force-theorem magnetic anisotropy (17 atoms, 6×6×6 k-mesh, spin-polarised): 47 s on 16 vCPUs (Intel Xeon)."]}}